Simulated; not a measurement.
{"formula": "MgFe2O4", "space_group": "Imma", "property": "the elastic constants, and the bulk, shear and Young's moduli, in a hybrid", "method": {"name": "small strains in a hybrid, starting from the crystal as relaxed in r²SCAN0", "program": "dft", "run_in": "r²SCAN0", "as_run": ["The DFT code strained the relaxed crystal in r²SCAN0. Its stresses aren't corrected for its coarse k-mesh, since r²SCAN may not hold this insulator's state."], "by_quantity": ["elastic constant C₁₁, elastic constant C₁₂, elastic constant C₁₃, elastic constant C₃₃, elastic constant C₄₄, elastic constant C₆₆: r²SCAN0; in the model cell's axes, which needn't be the real crystal's"], "in_general": "The crystal is strained slightly along each independent direction, in the hybrid that relaxed it and its own magnetic order. Each cell's atoms are relaxed on a coarse k-mesh, and r²SCAN's change of stress on a fine one corrects for that, except in a magnetic or correlated insulator, or where a strain nearly closes r²SCAN's gap. The moduli are Hill's means at 0 K. The DFT code relaxes the crystal and each strained cell's atoms, and gives the stresses. Our own scripts combine them and fit the constants.", "caveats": ["The real crystal is a cubic spinel that is mostly inverse, with Mg and Fe mixed on the octahedral sites. This is an ordered model of the wholly inverse one, in Imma, whose a and b axes lie at 45° to the cube's."]}, "caution": "Some of these results are doubtful; see the notes after them.", "structure": {"cell": {"a": 5.89, "b": 5.884, "c": 8.314}, "sites": [["Mg", "4a", 0, 0, 0], ["Fe", "4c", 0.25, 0.25, 0.25], ["Fe", "4e", 0, 0.25, 0.6194], ["O", "8h", 0, 0.0138, 0.2484], ["O", "8i", 0.2413, 0.25, 0.0117]], "relaxed_in": "r²SCAN0", "starting_structure": "a guess, made by putting its elements into the structure of NiFe2O4 from the Materials Project"}, "values": {"bulk_modulus_in_GPa": 199, "shear_modulus_in_GPa": 92, "Young's_modulus_in_GPa": 238}, "notes_on_the_results": {"notes": ["The DFT code strained the relaxed crystal in r²SCAN0. Its stresses aren't corrected for its coarse k-mesh, since r²SCAN may not hold this insulator's state.", "Elastic constants in GPa (atoms relaxed under strains of about 1%, x along a and y in the plane of a and b): C₁₁ = 339, C₁₂ = 111, C₁₃ = 149, C₂₂ = 327, C₂₃ = 158, C₃₃ = 291, C₄₄ = 110, C₅₅ = 113, C₆₆ = 67.9.", "A polycrystal, by Hill's mean: bulk modulus 199 GPa, shear modulus 91.6 GPa, Young's modulus 238 GPa, Poisson's ratio 0.30."]}, "run_times": {"this_calculation": ["r²SCAN0 relaxation in a fixed cell for the elastic constants, 7 runs (14 atoms, 4×4×4 k-mesh, spin-polarised): from 33 s (2 steps) to 2.6 min (4 steps) on 16 vCPUs, summing to 12 min."]}}